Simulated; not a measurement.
{"property": "core-level binding energies and their shifts (XPS)", "surface": "bare Mo(110)", "species": "NF3 (nitrogen trifluoride), adsorbed whole. Its N is bonded to 1 Mo of the surface.", "structure_from": "r²SCAN+rVV10 in our DFT code relaxed it, after a search with a learned potential. It's the lowest structure found in which the adsorbate stays whole, but the search also met a lower product of a reaction. In that functional it lies at -0.50 eV from the clean slab and the free adsorbate.", "series": ["Core levels after adsorption of fluorinating gases on bare Mo(110), changing the gas", "Core levels after adsorption of the compounds MF3 on bare Mo(110), changing the central atom M", "Core levels after adsorption of NF3 on the close-packed faces of bare metals, changing the metal", "Core levels after adsorption of NF3 on the metals, nitrides and oxides that meet in selective deposition, changing the surface"], "slab": "The slab was cut from the bulk crystal, with 4 atomic layers. The lowest 2 are held at the bulk's places. Here its cell has 64 Mo, N and 3 F in all, on 1.12 nm², which makes 0.89 of the added species per nm².", "definition": "A binding energy is the energy that takes one electron out of that atom's core shell, with the other electrons relaxed and the nuclei held, as in the main line of an X-ray photoelectron spectrum (XPS). It counts from the Fermi level. For a shift from a gas, the clean face's work function is added. A shift is this line less the other, so that a positive one is a higher binding energy. Its initial-state part is the change in the depth of the shell's Kohn–Sham level without a hole, and its final-state part is the rest, which is negative where the hole is better screened. Satellites, multiplets and vibrations are left out.", "method": "Plane-wave PAW DFT in VASP 6.6.1, in r²SCAN, RPBE and PBEsol, all on that one structure, with a cutoff of 450 eV, real-space projectors, Gaussian smearing of 0.15 eV, a Γ-centred 3×3 mesh, and the Coulomb kernel cut off across the vacuum. The PAW files are Mo_sv, N_GW and F. Each energy is the difference of two self-consistent total energies, with and without the hole (ΔSCF). The hole is spherical and has no spin, and the rest of the core is frozen. The runs have no spin. The electron goes to the Fermi level. Our own classical correction, for a charge and its mirror image with the calculated dipole, takes out the repulsion of the hole's periodic images. Charges are Bader's, from critic2, and count the hole's own. They're only a rough guide to a shift, since a hole makes its atom's basin swell, and the border between two atoms of one element moves easily. So a species' gain of Bader electrons overstates what the hole draws from the slab, most of all where its atom is bonded to the surface. A bond here is a distance within about 0.4 Å of the sum of two covalent radii.", "scale": "The calculation gives only differences, so each functional is made to match one measured line of each element, which no shift depends on: N 1s at 405.52 eV in NH3 gas (as given by Jana and Herbert, 2023); F 1s at 694.31 eV in HF gas (as given by Beach, 1985); Mo 3d5/2 at 227.9 eV from the Fermi level in molybdenum (as given by the X-Ray Data Booklet).", "known_errors": "Our lab check was on faces of metals, clean and with atoms or small molecules. r²SCAN missed 19 measured shifts of the substrate's own top atoms by 0.07 eV on average, or 20% of their mean size (RPBE by 0.06 eV and PBEsol by 0.06 eV), and by 0.1 at most, and had the right sign in 15 of the 15 of 0.2 eV or more. It missed 34 binding energies by 0.20 eV on average, or 0.05% (RPBE by 0.26 eV and PBEsol by 0.27 eV), and by 0.7 at most. In a change of those from one species or surface to another it missed by 0.29 eV, or 23% of the changes' mean size. That met our own marks. It had no case like this one, with such a species on this sort of substrate, so these values' errors may be larger. On the molecules by which we chose the PAW files, r²SCAN's shifts differed on average from those of all-electron PySCF, whose whole core relaxes, by 0.04 eV for N (1%; 8 molecules; 0.02 eV in the final-state part alone), 0.03 eV for F (3%; 8 molecules; 0.01 eV in the final-state part alone) and 0.17 eV for Mo (3%; 4 molecules; 0.04 eV in the final-state part alone). In tests on Al, Cu or Ru, a line moved by 0.02 eV on average and 0.07 at most with the holes twice as far apart, at the same coverage (6 holes, in PBEsol); by 0.01 eV on average and 0.02 at most with a finer k-mesh (6 holes, in PBEsol); by 0.04 eV on average and 0.14 at most with a cutoff of 600 eV and exact projectors (6 holes, in r²SCAN). At the top of a tall species the holes' distance moved one by 0.11 eV. No thicker slab of a metal was tested. No shift of a surface species from a free molecule was checked against measurements, and such a one also has the error of the face's vacuum level. The lines are for this coverage, and include the field of the species in the other cells. In three PBEsol tests outside metals, a quarter of the coverage moved a line by 0.14 to 0.37 eV, or 14 to 27% of the species' change to the vacuum level. A line also depends on its structure: bonds 0.02 Å shorter moved one molecule's Hf 4f by 0.22 eV.", "substrate": {"about": "Its own lines are of a hole in a supercell of 64 atoms of the bulk crystal, at the slab's calculated lattice. The scales' crystals have lattices of their own, so even a pure metal's line can differ a little from the one that sets its scale.", "binding_energy_eV": {"Mo 3d5/2": {"r²SCAN": 227.9, "RPBE": 227.9, "PBEsol": 227.9}}, "clean_face's_work_function_eV": {"r²SCAN": 4.63, "RPBE": 4.45, "PBEsol": 4.74}, "work_function_with_the_species_in_r²SCAN_eV": 4.51}, "lines": [{"line": "N 1s", "atom": "N1", "which_is": "N in NF3, bonded to 3 F, and to Mo of the surface", "atoms_like_it_with_itself": 1, "bond_lengths_ang": {"F": [1.39, 1.39, 1.41], "surface Mo": [2.29]}, "height_over_the_clean_face's_outermost_heavy_atom_ang": 2.4, "binding_energy_eV": {"r²SCAN": 404.8, "RPBE": 404.46, "PBEsol": 404.63}, "shifts": [{"from": "free NF3's N bonded to 3 F", "eV": {"r²SCAN": -4.77, "RPBE": -4.98, "PBEsol": -4.76}, "initial-state_part_in_r²SCAN_eV": 1.06, "final-state_part_in_r²SCAN_eV": -5.83}], "in_r²SCAN": {"bader_charge_without_and_with_the_hole_e": [0.69, 0.24], "species'_gain_of_bader_electrons_with_the_hole": 1.1, "correction_for_the_hole's_images_already_included_eV": 0.0}}, {"line": "F 1s", "atom": "F2", "which_is": "F in NF3, bonded to N", "atoms_like_it_with_itself": 3, "bond_lengths_ang": {"N": [1.39]}, "height_over_the_clean_face's_outermost_heavy_atom_ang": 3.1, "binding_energy_eV": {"r²SCAN": 686.03, "RPBE": 685.93, "PBEsol": 685.99}, "shifts": [{"from": "free NF3's F bonded to N", "eV": {"r²SCAN": -4.13, "RPBE": -4.22, "PBEsol": -4.04}, "initial-state_part_in_r²SCAN_eV": 0.5, "final-state_part_in_r²SCAN_eV": -4.63}], "in_r²SCAN": {"bader_charge_without_and_with_the_hole_e": [-0.3, 0.11], "species'_gain_of_bader_electrons_with_the_hole": 0.86, "range_of_the_like_atoms'_initial-state_shifts_from_this_one_eV": [-0.06, 0.04], "correction_for_the_hole's_images_already_included_eV": -0.01}}, {"line": "Mo 3d5/2", "atom": "Mo3", "which_is": "surface Mo bonded to 10 Mo, and to N of the species", "atoms_like_it_with_itself": 1, "bond_lengths_ang": {"Mo": "2.72 to 3.16", "species N": [2.29]}, "height_over_the_clean_face's_outermost_heavy_atom_ang": 0.1, "binding_energy_eV": {"r²SCAN": 227.69, "RPBE": 227.67, "PBEsol": 227.69}, "shifts": [{"from": "the substrate's own line", "eV": {"r²SCAN": -0.21, "RPBE": -0.22, "PBEsol": -0.21}, "initial-state_part_in_r²SCAN_eV": -0.08, "final-state_part_in_r²SCAN_eV": -0.13}], "in_r²SCAN": {"bader_charge_without_and_with_the_hole_e": [0.09, -0.34], "correction_for_the_hole's_images_already_included_eV": 0.0}}], "agreement_of_the_functionals": {"shifts_whose_sign_they_agree_on": 3, "shifts_whose_sign_they_disagree_on": 0, "their_mean_span": "0.13 eV, or 4% of the shifts' mean size"}, "clean_face's_top_atoms'_binding_energies_in_r²SCAN_eV": ["Mo bonded to 10 Mo, 0.0 Å deep: 227.71", "Mo bonded to 14 Mo, 2.1 Å deep: 228.03"], "structure": {"about": "In Å, with z along the outward normal. The atoms with lines are numbered, and the rest of the species and the slab's nearest atoms follow.", "cell_ang": [[10.891, 0.0, 0.0], [-3.63, 10.268, 0.0], [0.0, 0.0, 20.0]], "atoms": ["N1 0.00 0.00 0.00", "F2 0.79 -0.90 0.71", "Mo3 0.15 -0.04 -2.29", "F 0.31 1.19 0.66", "F -1.26 -0.28 0.56", "Mo -0.77 -1.32 -4.50", "Mo 1.05 1.25 -4.50", "Mo 1.05 -2.62 -2.37", "Mo 2.87 -0.03 -2.37", "Mo -0.78 2.55 -2.38", "Mo -2.61 -0.03 -2.37", "Mo 1.95 -1.31 -4.49", "Mo -1.67 1.24 -4.49", "Mo 1.96 2.54 -2.37", "Mo -1.68 -2.61 -2.38"]}, "run_times": ["the ground state of a slab in VASP, in PBEsol and then RPBE and then r²SCAN (68 atoms): 2,804 s on 16 vCPUs (AMD EPYC).", "a core hole of a slab in VASP, in PBEsol and then RPBE and then r²SCAN, 3 runs (68 atoms): 2,982 to 3,235 s each on 16 vCPUs (AMD EPYC, Intel Xeon)."]}